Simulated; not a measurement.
{"formula": "K2ReBr6", "space_group": "Fm-3m", "property": "phonon spectrum", "method": {"name": "harmonic phonons by finite displacements in r²SCAN+rVV10", "program": "Our DFT code for the forces and phonopy 4.13 for the interpolation, with our own scripts for the force constants and sums", "known_error": "In our tests of r²SCAN, 11 of 136 crystals with a measured structure had an imaginary mode, and in 7 crystals whose lowest mode was at 20i to 73i cm⁻¹, VASP's lay within 9 cm⁻¹ of it."}, "notes": ["The force constants are from frozen waves at 4 distinct wavevectors, on a superlattice that is at least 14 Å across.", "Its magnetic state has less symmetry than its space group, as has any distortion that comes with it, which can split modes, and where it makes two kinds of one named point, the softer is listed.", "The LO–TO splitting is from Born charges and ε∞ found by perturbation theory in our DFT code with PBEsol+U, on the crystal as relaxed in PBEsol+U, with a U of 2.5 eV on Re, so the longitudinal modes and the highest frequency are less sure than the rest.", "The optical frequencies at Γ are without the shift of the longitudinal modes.", "The zone's boundary is listed only where a wave doubles the cell.", "The dispersion's lines are in the reciprocal axes of the conventional cell, and run from Γ up to the wave that doubles the primitive cell. A point with * is interpolated, which is least sure for the lowest branches, and can make a real mode imaginary. At ζ = 0 the longitudinal modes have their shift for that direction. The moments make some equivalent directions unlike. Each line is only one of those, and its indices don't say which.", "A negative frequency is an imaginary one.", "The values leave out spin–orbit coupling.", "The remaining notes are on the crystal's structure and ground state.", "Without a U, the gap in r²SCAN+rVV10 of a compound with moments on an open d shell can be several times too narrow.", "The magnetic orders were compared without spin–orbit coupling, which is strong on Re, and can change which is lowest.", "r²SCAN+rVV10 can choose the wrong magnetic order, or give one to a crystal that really has none."], "caution": "Some of these results are doubtful; see the notes after them.", "structure": {"cell": {"a": 10.303}, "sites": [["K", "8c", 0.25, 0.25, 0.25], ["Re", "4a", 0, 0, 0], ["Br", "24e", 0.2439, 0, 0]], "relaxed_in": "r²SCAN+rVV10", "starting_structure": "a measured one from the Crystallography Open Database"}, "values": {"has_imaginary_modes": true, "most_imaginary_frequency_cm-1": -27, "most_imaginary_at": "Γ", "highest_frequency_cm-1": 240, "optical_frequencies_at_gamma_cm-1": [-27, -26, -26, 59, 59, 59, 62, 62, 62, 75, 75, 76, 111, 111, 112, 117, 117, 117, 179, 180, 220, 220, 220, 222], "highest_longitudinal_frequency_at_gamma_cm-1": 235, "frequencies_at_zone_boundary_cm-1": {"X": [-27, 35, 35, 47, 47, 52, 58, 61, 61, 66, 66, 78, 80, 80, 93, 99, 99, 111, 112, 112, 112, 180, 196, 215, 217, 219, 219], "L": [21, 22, 28, 29, 29, 54, 62, 62, 63, 63, 64, 67, 82, 83, 83, 105, 105, 107, 110, 111, 121, 186, 186, 210, 211, 216, 240]}, "dispersion_cm-1": {"(ζ, 0, 0)": {"ζ = 0": [-27, -27, -27, 0, 0, 0, 59, 59, 62, 62, 62, 75, 75, 76, 82, 111, 111, 112, 117, 117, 120, 179, 180, 220, 220, 222, 235], "ζ = 1/2*": [-26, 23, 24, 26, 27, 37, 57, 57, 60, 65, 65, 76, 77, 78, 86, 106, 106, 111, 115, 116, 116, 180, 187, 217, 220, 220, 229], "ζ = 1": [-27, 35, 35, 47, 47, 52, 58, 61, 61, 66, 66, 78, 80, 80, 93, 99, 99, 111, 112, 112, 112, 180, 196, 215, 217, 219, 219]}, "(ζ, ζ, 0)": {"ζ = 0": [-27, -27, -27, 0, 0, 0, 59, 59, 62, 62, 62, 75, 75, 76, 82, 111, 111, 112, 117, 117, 120, 179, 180, 220, 220, 222, 235], "ζ = 1/2*": [22, 25, 28, 29, 34, 46, 56, 59, 65, 66, 69, 73, 78, 80, 84, 105, 106, 106, 109, 115, 118, 184, 186, 210, 216, 219, 234], "ζ = 1": [-27, 35, 35, 47, 47, 52, 58, 61, 61, 66, 66, 78, 80, 80, 93, 99, 99, 111, 112, 112, 112, 180, 196, 215, 217, 219, 219]}, "(ζ, ζ, ζ)": {"ζ = 0": [-27, -27, -27, 0, 0, 0, 59, 59, 62, 62, 62, 75, 75, 76, 82, 111, 111, 112, 117, 117, 120, 179, 180, 220, 220, 222, 235], "ζ = 1/4*": [-8, -5, -2, 16, 17, 37, 60, 60, 62, 62, 63, 72, 79, 79, 82, 109, 109, 109, 113, 114, 120, 182, 182, 215, 216, 219, 238], "ζ = 1/2": [21, 22, 28, 29, 29, 54, 62, 62, 63, 63, 64, 67, 82, 83, 83, 105, 105, 107, 110, 111, 121, 186, 186, 210, 211, 216, 240]}}, "density_of_states": {"bin_width_cm-1": 20, "percent_of_modes": [2, 12, 12, 19, 7, 21, 0, 0, 0, 7, 11, 4], "percent_imaginary": 2.2}, "mean_frequency_cm-1": null, "zero_point_energy_meV_per_atom": null, "vibrational_entropy_J_per_K_mol_atoms": null, "isochoric_heat_capacity_J_per_K_mol_atoms": null}, "ground_state": {"method": "r²SCAN+rVV10", "program": "our DFT code", "energy_above_hull_meV_per_atom": 0, "magnetic_order": "antiferromagnetic"}, "notes_on_the_results": {"notes": ["There are imaginary modes at 3 of the 4 wavevectors that were calculated. The lowest calculated mode is 27i cm⁻¹ at Γ. It has 100% of its kinetic energy on Br. Br moves furthest. So the crystal would distort at 0 K, unless zero-point motion prevents it. Heat can make such a structure stable, which harmonic phonons can't show.", "The sums over the modes don't count as values, since they need every mode to be real. With every imaginary mode, which is 2.2% of all, taken as a real one of the same size, the sums over the zone give a mean frequency of 101 cm⁻¹, a zero-point energy of 18.8 meV per atom, and at 298 K an entropy of 48.9 and a heat capacity of 24.3 J/(K·mol of atoms). The lowest gap in the spectrum runs from 121 to 179 cm⁻¹.", "The forces are those of its calculated antiferromagnetic order at 0 K."]}, "run_times": {"this_property": ["Our DFT code, r²SCAN+rVV10 single point, 26 runs (spin-polarised): from 11 s (18 atoms, 64 k-points) to 42 s (36 atoms, 32 k-points) on 16 vCPUs (AMD EPYC), summing to 12 min.", "Our DFT code, PBEsol+U single point, 2 runs (18 atoms, spin-polarised): 13 s (36 k-points) and 22 s (72 k-points) on 4 vCPUs (AMD EPYC).", "Our DFT code, PBEsol+U relaxation (18 atoms, 36 k-points, spin-polarised, 5 steps): 18 s on 16 vCPUs (AMD EPYC).", "Our DFT code, PBEsol+U single point with band energies, 2 runs (18 atoms, 72 k-points, spin-polarised): 12 s (bands at 29 k-points) and 15 s (bands at 22 k-points) on 16 vCPUs (AMD EPYC).", "Our DFT code, PBEsol+U DFPT permittivity and Born charges with their ground state (18 atoms, 36 k-points, further k-points of its own for the field's response, spin-polarised): 47 s on 16 vCPUs (AMD EPYC).", "phonopy, phonon spectrum and thermal properties from given force constants (9 atoms): 2 s on 4 vCPUs (Intel Xeon).", "phonopy, phonon density of states from given force constants (9 atoms): 2 s on 4 vCPUs (Intel Xeon).", "phonopy, phonon dispersion from given force constants (9 atoms): 2 s on 4 vCPUs (Intel Xeon).", "Together these used 3.5 vCPU-hours."]}}